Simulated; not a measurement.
{"series": "the N vacancy + H₂ → 2 H on its cations, in a cell of charge +1, at the vacancy that N104 leaves in a stack of Si₃N₄ on the polar faces of Al₀.₂₅Ga₀.₇₅N, and in stacks of the same bonding, by the channel's share of Al", "what_changes": "the channel's share of Al", "about": "These values are gathered from the members' own records, and the series may have further members that aren't given here. A pair of members is compared in the methods that have both. The methods disagree on it if two put it in opposite orders, each by more than any stated margin, and it's otherwise too close to tell if one is within that margin. Signs are counted likewise. A percentage is null where the mean size is within the margin. Agreement between methods doesn't show that they're right.", "quantities": [{"quantity": "the barrier from the start, in eV", "methods_and_checks": ["Plane-wave PAW DFT, with waves that fade out about a cutoff of 510 eV and end at 561, the one k-point (¼, ¼, ¼) and 0.01 eV of Gaussian smearing. A learned potential proposed each route, and r²SCAN and HSE06 each relaxed its ends and its elastic band, unless a member's note says otherwise. The other hybrids are single points on HSE06's path, and the other functionals on r²SCAN's. Each member has its own lowest route, so the partner atoms can differ, as well as what the series changes. A route has a start and an end. Each is this route's own local minimum, with the reactants or the products side by side, and their lowest form can lie well under it. Against 10 measured activation energies of H₂'s reaction with dangling bonds and of the H's loss, with zero-point terms, HSE06 was 0.35 eV off on average (16% of their size). That missed our marks, but beat predicting no change between like cases. The others' mean misses were: HISS 0.36 eV (17%), r²SCAN 0.39 eV (18%). At the Si and Ge of a channel, its barriers counted from H₂ in the gas were on average 0.33 eV too low (21%), and its energies to free an H atom 0.48 eV too high (18%). Some of the measured barriers count from H₂ dissolved in the oxide, which could move that first error by 0.1 eV (6%) either way. Those are all in Si, SiGe, SiC or SiO₂, and no other material's, passivant's or step's energy was checked."], "members": [{"member": "0%: a vacancy of N, with GaN", "HSE06": 0.18, "HISS": 0.19, "r²SCAN": 0.12}, {"member": "25%: a vacancy of N, with Al₀.₂₅Ga₀.₇₅N", "HSE06": 0.18, "HISS": 0.17, "r²SCAN": 0.15}], "agreement": {"margin": 0.05, "all methods": {"on_each_member's_sign": {"agree": 2, "disagree": 0}, "on_each_pair's_order": {"agree": 0, "disagree": 0, "too_close_to_tell": 1}}, "HISS against HSE06": {"on_each_member's_sign": {"agree": 2, "disagree": 0}, "on_each_pair's_order": {"agree": 0, "disagree": 0, "too_close_to_tell": 1}, "mean_difference": 0.0, "mean_absolute_difference_as_percent_of_the_mean_size": 5.6, "mean_absolute_difference_in_changes_between_members_as_percent_of_their_mean_size": null}, "r²SCAN against HSE06": {"on_each_member's_sign": {"agree": 2, "disagree": 0}, "on_each_pair's_order": {"agree": 0, "disagree": 0, "too_close_to_tell": 1}, "mean_difference": -0.045, "mean_absolute_difference_as_percent_of_the_mean_size": 25.0, "mean_absolute_difference_in_changes_between_members_as_percent_of_their_mean_size": null}}}, {"quantity": "the reverse barrier, in eV", "methods_and_checks": ["Plane-wave PAW DFT, with waves that fade out about a cutoff of 510 eV and end at 561, the one k-point (¼, ¼, ¼) and 0.01 eV of Gaussian smearing. A learned potential proposed each route, and r²SCAN and HSE06 each relaxed its ends and its elastic band, unless a member's note says otherwise. The other hybrids are single points on HSE06's path, and the other functionals on r²SCAN's. Each member has its own lowest route, so the partner atoms can differ, as well as what the series changes. A route has a start and an end. Each is this route's own local minimum, with the reactants or the products side by side, and their lowest form can lie well under it. Against 10 measured activation energies of H₂'s reaction with dangling bonds and of the H's loss, with zero-point terms, HSE06 was 0.35 eV off on average (16% of their size). That missed our marks, but beat predicting no change between like cases. The others' mean misses were: HISS 0.36 eV (17%), r²SCAN 0.39 eV (18%). At the Si and Ge of a channel, its barriers counted from H₂ in the gas were on average 0.33 eV too low (21%), and its energies to free an H atom 0.48 eV too high (18%). Some of the measured barriers count from H₂ dissolved in the oxide, which could move that first error by 0.1 eV (6%) either way. Those are all in Si, SiGe, SiC or SiO₂, and no other material's, passivant's or step's energy was checked."], "members": [{"member": "0%: a vacancy of N, with GaN", "HSE06": 2.16, "HISS": 2.44, "r²SCAN": 2.15}, {"member": "25%: a vacancy of N, with Al₀.₂₅Ga₀.₇₅N", "HSE06": 2.32, "HISS": 2.55, "r²SCAN": 2.34}], "agreement": {"margin": 0.05, "all methods": {"on_each_member's_sign": {"agree": 2, "disagree": 0}, "on_each_pair's_order": {"agree": 1, "disagree": 0}}, "HISS against HSE06": {"on_each_member's_sign": {"agree": 2, "disagree": 0}, "on_each_pair's_order": {"agree": 1, "disagree": 0}, "mean_difference": 0.255, "mean_absolute_difference_as_percent_of_the_mean_size": 11.4, "mean_absolute_difference_in_changes_between_members_as_percent_of_their_mean_size": 31.2}, "r²SCAN against HSE06": {"on_each_member's_sign": {"agree": 2, "disagree": 0}, "on_each_pair's_order": {"agree": 1, "disagree": 0}, "mean_difference": 0.005, "mean_absolute_difference_as_percent_of_the_mean_size": 0.7, "mean_absolute_difference_in_changes_between_members_as_percent_of_their_mean_size": 18.8}}}, {"quantity": "the reaction energy, in eV", "methods_and_checks": ["Plane-wave PAW DFT, with waves that fade out about a cutoff of 510 eV and end at 561, the one k-point (¼, ¼, ¼) and 0.01 eV of Gaussian smearing. A learned potential proposed each route, and r²SCAN and HSE06 each relaxed its ends and its elastic band, unless a member's note says otherwise. The other hybrids are single points on HSE06's path, and the other functionals on r²SCAN's. Each member has its own lowest route, so the partner atoms can differ, as well as what the series changes. A route has a start and an end. Each is this route's own local minimum, with the reactants or the products side by side, and their lowest form can lie well under it. Against 10 measured activation energies of H₂'s reaction with dangling bonds and of the H's loss, with zero-point terms, HSE06 was 0.35 eV off on average (16% of their size). That missed our marks, but beat predicting no change between like cases. The others' mean misses were: HISS 0.36 eV (17%), r²SCAN 0.39 eV (18%). At the Si and Ge of a channel, its barriers counted from H₂ in the gas were on average 0.33 eV too low (21%), and its energies to free an H atom 0.48 eV too high (18%). Some of the measured barriers count from H₂ dissolved in the oxide, which could move that first error by 0.1 eV (6%) either way. Those are all in Si, SiGe, SiC or SiO₂, and no other material's, passivant's or step's energy was checked."], "members": [{"member": "0%: a vacancy of N, with GaN", "HSE06": -1.98, "HISS": -2.24, "r²SCAN": -2.02}, {"member": "25%: a vacancy of N, with Al₀.₂₅Ga₀.₇₅N", "HSE06": -2.14, "HISS": -2.38, "r²SCAN": -2.19}], "agreement": {"margin": 0.05, "all methods": {"on_each_member's_sign": {"agree": 2, "disagree": 0}, "on_each_pair's_order": {"agree": 1, "disagree": 0}}, "HISS against HSE06": {"on_each_member's_sign": {"agree": 2, "disagree": 0}, "on_each_pair's_order": {"agree": 1, "disagree": 0}, "mean_difference": -0.25, "mean_absolute_difference_as_percent_of_the_mean_size": 12.1, "mean_absolute_difference_in_changes_between_members_as_percent_of_their_mean_size": 12.5}, "r²SCAN against HSE06": {"on_each_member's_sign": {"agree": 2, "disagree": 0}, "on_each_pair's_order": {"agree": 1, "disagree": 0}, "mean_difference": -0.045, "mean_absolute_difference_as_percent_of_the_mean_size": 2.2, "mean_absolute_difference_in_changes_between_members_as_percent_of_their_mean_size": 6.2}}}]}